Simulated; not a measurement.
{"formula": "K2Cr2PuS6", "space_group": "C2/m", "property": "refractive index and optical absorption", "method": {"name": "r²SCAN by independent particles, moved to HSE06's gap, without excitons, local fields, phonons or spin–orbit coupling", "program": "dft", "known_error": "We have no test on magnets, and in our tests on 54 other crystals with direct gaps over 1.2 eV, it missed the refractive index measured below the gap by 3% on average."}, "notes": ["Spin–orbit coupling, which is left out, splits a partly filled f shell, and may change the gap and this spectrum markedly.", "HSE06 can open a false gap in a magnetic chalcogenide, pnictide or intermetallic compound of V, Cr, Fe, Co or Ni that is really a metal, or make a real gap far too wide: in one of our tests three times the measured one.", "The onsets share the error of HSE06's gap. We have no test on such magnets, and in our tests on four magnetic dioxides of actinides HSE06 missed the measured gap by 0.3 eV on average.", "Coordinates of k are in the reciprocal axes of the conventional cell.", "The remaining notes are on the crystal's structure and ground state.", "A partly filled 5f shell has several states in r²SCAN, and a calculation can end in one that is up to 0.1 eV per atom above the lowest, with another gap and another ranking of the magnetic orders.", "r²SCAN puts the filled 5f levels of plutonium too high and the empty ones too low, so the real gap may be much wider than r²SCAN's.", "r²SCAN can choose the wrong magnetic order, or give one to a crystal that really has none."], "caution": "Some of these results are doubtful; see the notes after them.", "values": {"refractive_index_at_long_wavelengths": 2.38, "electronic_permittivity": 5.66, "refractive_index_at_589_nm": 2.61, "refractive_index_at_589_nm_by_polarisation": {"perpendicular to the ab plane": 2.25, "along b": 2.73, "along a": 2.81}, "birefringence_at_long_wavelengths": 0.341, "birefringence_at_589_nm": 0.566, "abbe_number": null, "onset_of_direct_absorption_at_1_per_μm_eV": 2.32, "onset_above_band_gap_eV": 0.33, "onset_of_direct_absorption_at_10_per_μm_eV": 3.14, "direct_absorption_at_589_nm_per_μm": 0, "efficiency_of_an_ideal_solar_cell_0.5_μm_thick_by_direct_absorption_percent": 12.5}, "structure": {"cell": {"a": 6.267, "b": 11.203, "c": 7.739, "beta": 105.43}, "sites": [["K", "4g", 0, 0.1616, 0], ["Cr", "4h", 0, 0.3344, 0.5], ["Pu", "2c", 0, 0, 0.5], ["S", "4i", 0.3039, 0, 0.3128], ["S", "8j", 0.2357, 0.1821, 0.6807]], "relaxed_in": "r²SCAN", "starting_structure": "a calculated one from the Alexandria database"}, "ground_state": {"method": "r²SCAN", "program": "dft", "energy_above_hull_meV_per_atom": 10, "magnetic_order": "ferromagnetic", "kind_of_order_is_decided_in_this_method": false}, "notes_on_the_results": {"notes": ["Every transition is moved up by 1.46 eV, which makes the least direct gap 2.32 eV, as in HSE06. The band gap in HSE06 is 1.98 eV, and without a phonon or the flip of a spin nothing is absorbed between the two.", "The transition across r²SCAN's least direct gap, at a point near k = (0.27, 1, 0.17), is weak: its Kane energy 2|p|²/m is 0.06 eV, as a mean over polarisations. The first transition at that point whose mean Kane energy is 1 eV or more lies 2.60 eV higher.", "The polarisations' onsets lie close together: their spread, from where one reaches 1 per μm to where all do, is 0.06 eV.", "Up to 9 eV, the mean ε₂, smoothed by 0.1 eV, has peaks of 1.0 at 2.4 eV, 4.8 at 3.6 eV, 7.4 at 5.0 eV and 5.0 at 7.3 eV.", "The mean index rises by 0.1242 from 656 to 486 nm, for an Abbe number of 13.0, which doesn't count, since the crystal absorbs at or near those wavelengths.", "Sunlight (AM1.5G) offers 15.0 mA/cm² above the band gap of 1.98 eV, of which a film 500 nm thick on a mirror, with no reflection at its front, absorbs 8.2 by direct transitions. With only the radiative loss of a perfect absorber with that gap, a film's efficiency would be 12.5%. That is as uncertain as the absorption near the edge.", "The shift exceeds the gap that it corrects, so the strength of the absorption near the edge is uncertain. Where that absorption is strong, the index is uncertain too, even at long wavelengths. In a magnet one shift for all transitions is crude, and those within an ion's own shell, which colour many such crystals, are missing. With Pu, spin–orbit coupling could lower the edge by anything from almost nothing to about 1.2 eV, and no value from this spectrum is corrected for that. If p, d or f levels of Pu form a band edge, spin–orbit coupling mixes them, which can brighten a weak or forbidden transition, though not one that parity forbids. r²SCAN misplaces the f levels of Pu, so the transitions from or to them are unreliable.", "The remaining notes are on the crystal's structure and ground state.", "The ground state's moments on plutonium are the spins alone, without the orbital moments that spin–orbit coupling brings. The real moments on plutonium, and their order, may be quite different, or they may vanish.", "The magnetic order is undecided, since the lowest states are too close to rank with confidence."]}, "run_times": {"this_property": ["HSE06 single point with band energies, 2 runs (11 atoms, 30 k-points, bands at 7 k-points, spin-polarised): 3.8 to 4.3 min each on 16 vCPUs (AMD EPYC).", "PBEsol+U single point, 6 runs (11 atoms, 12 k-points, spin-polarised): 7 to 13 s each on 4 vCPUs, summing to 60 s.", "PBEsol+U search for the lowest filling of the orbitals (11 atoms, 12 k-points, spin-polarised, light settings): 35 s on 4 vCPUs (Intel Xeon).", "r²SCAN single point with independent-particle optics, 2 runs (11 atoms, 160 k-points, spin-polarised): 69 s (1 k-point for the optics, 39 empty bands) and 5.4 min (71 empty bands, k·p interpolation between the k-points) on 16 vCPUs.", "Together these used 4.0 vCPU-hours."]}}